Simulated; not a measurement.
{"formula": "GaSe", "space_group": "P6_3mc", "property": "barrier to an ion's migration", "of": {"ion": "Se", "charge": -2, "mechanism": "interstitial", "path": "the easiest"}, "method": {"name": "r²SCAN+rVV10 in a supercell, on paths from nudged elastic bands in the learned potential PET-MAD", "program": "The DFT code, with UPET 0.3.1 and ASE 3.30 for the paths", "known_error": "For insulators' own interstitials we have compared only four barriers with measurements, and plain r²SCAN was 0.2 to 0.4 eV too low for F in three fluorites, and 0.06 for Ag in AgBr."}, "notes": ["Within one search, any second potential only recalculates the energies, with no atom moved, and its figures aren't given here.", "The remaining notes are on the crystal's structure and ground state.", "The gap in r²SCAN+rVV10 is typically 20 to 30% too narrow, by our tests."], "caution": "Some of these results are doubtful; see the notes after them.", "values": {"barrier_eV": null}, "structure": {"cell": {"a": 3.755, "c": 32.175}, "sites": [["Ga", "2a", 0, 0, 0], ["Ga", "2a", 0, 0, 0.0756], ["Ga", "2b", "1/3", "2/3", 0.2496], ["Ga", "2b", "1/3", "2/3", 0.3252], ["Se", "2a", 0, 0, 0.2137], ["Se", "2a", 0, 0, 0.3612], ["Se", "2b", "1/3", "2/3", 0.464], ["Se", "2b", "1/3", "2/3", 0.6116]], "relaxed_in": "r²SCAN+rVV10", "starting_structure": "a measured one from the Crystallography Open Database"}, "ground_state": {"method": "r²SCAN+rVV10", "program": "dft", "energy_above_hull_meV_per_atom": 0, "magnetic_order": "none"}, "notes_on_the_results": {"notes": ["No barrier is given, since with the charge of Se as a simple ion, the supercell of one of the interstitial's forms has no gap left, so either that isn't its charge or the supercell is too small.", "The search ran in the learned potential PET-MAD, in a supercell of 64 atoms that repeats every 7.5 Å, with the crystal's lattice held. The interstitial is made by adding Se²⁻, against a uniform background charge.", "As the potential relaxes it in this supercell, without DFT, the interstitial can rest in several forms. Form A is at (0.21, 0.41, 0.29), with 2 Ga at 2.30 Å and 2 Se at 3.20 Å. Form B, which is as low, is at (0.26, 0.13, 0.04), with 2 Ga at 2.30 Å and 2 Se at 3.21 Å. Form C, which is 0.03 eV higher, is at (0.15, 0.30, 0.04), with 2 Ga at 2.31 Å, 4 more Ga at 3.12 to 3.23 Å and 4 Se at 3.40 to 3.50 Å. In r²SCAN+rVV10, form A is the lowest, and form B is 0.05 eV higher and form C is 0.05 eV higher.", "Energies are counted from the interstitial's lowest form, and the potential's values, in the same supercell, are in brackets. Those values, all of the potential's other figures below and the lengths of the hops come from structures that the potential relaxed and DFT didn't. The interstitial's hops calculated in r²SCAN+rVV10 are one from form B to form C, of 0.85 Å along ⟨2 −1 0⟩, with its saddle at 0.03 eV (0.05); one from form B to form B, of 2.30 Å along a, at 0.12 eV (0.19).", "The potential's own energies, on structures that it relaxed and DFT didn't, give 0.19 eV in this supercell. Taken as they stand, DFT's give a path in the ab plane at 0.12 eV. That figure fails a check, so it may be far off, and doesn't count as a value.", "The potential's own figures are also in doubt, since the top of a hop that may decide the barrier changes from 0.19 to 0.57 eV between supercells of 64 and 256 atoms."]}, "run_times": {"this_property": ["The learned potential PET-MAD, relaxations and nudged elastic bands for an interstitial's hops, then single points of the smaller cell in PET-OMat (65 atoms, at least 6 paths, minima and saddles relaxed again with 257 atoms): 51 min on 16 vCPUs (AMD EPYC).", "The learned potential PET-MAD, finite-difference Hessian to precondition DFT's steps, 5 runs (65 atoms): 61 to 66 s each on 4 vCPUs (AMD EPYC), summing to 5.3 min.", "r²SCAN+rVV10 single point, 12 runs (65 atoms, 1 k-point, charged cell): 33 to 47 s each on 4 vCPUs (AMD EPYC), summing to 8.0 min.", "Together these used 14 vCPU-hours."]}}